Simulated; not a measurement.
{"formula": "Hf2TiC3", "space_group": "P-3m1", "property": "optical response and colour of a metal", "method": {"name": "r²SCAN", "program": "dft", "known_error": "In our tests on 21 metals, its reflectance near 633 nm missed the measured one by 4 percentage points in the median, but by 19 to 28 in copper, TiN and AuAl₂, and in an earlier test by 38 in VN."}, "notes": ["The spectrum is that of independent particles, without local fields or spin–orbit coupling. The free electrons' damping isn't calculated, but taken as 0.1 eV. The transitions between bands are smeared by 0.1 eV, and their lifetimes, which would smooth peaks and dips, are left out.", "A reflectance is a flat surface's at normal incidence, and the colour is that of its mirror reflection in daylight. They and ε are means over polarisations. The film is free-standing and has that mean ε, and the sunlight is AM1.5G. The sphere is far smaller than the wavelength, and a value for a range is a mean over photon energy. The dip is the lowest clear local minimum from 390 to 750 nm, and its place is only rough.", "The lowest plasmon is taken as the first energy at which ε₁ rises through zero with an ε₂ under 2, or under 5 if that zero is sharp. The strongest peak of energy loss can lie far higher. Over 8 eV ε₁ often grazes zero, so the plasmon can be many eV wide, and another zero could have counted. Its energy hasn't been tested against measurement."], "values": {"unscreened_plasma_energy_of_free_electrons_eV": 3.73, "polarisation_of_plasmon_and_onset": "none, as they are those of the mean ε", "lowest_plasmon_eV": 21.98, "interband_onset_eV": null, "reflectance_percent": {"450 nm": 39, "550 nm": 44, "633 nm": 45, "650 nm": 46}, "permittivity_at_633_nm": {"ε1": 4.1, "ε2": 15}, "dip_in_reflectance": {"wavelength_nm": 460, "reflectance_percent": 39}, "interband_ε2": {"0.5 eV": 27, "0.75 eV": 32, "1 eV": 25, "1.25 eV": 20, "1.5 eV": 17, "2 eV": 15, "3 eV": 12, "5 eV": 9.6}, "colour_CIELAB": {"L*": 72, "a*": 1, "b*": 5, "C*": 5}, "sunlight_absorbed_by_an_opaque_piece_percent": 51, "daylight_through_a_10_nm_film_percent": 32, "width_of_hyperbolic_range_eV": 0.0, "absorption_of_a_small_sphere_in_water_um2_per_um3": {"400 to 700 nm": 15, "700 to 1350 nm": 6.6}, "mean_interband_ε2_from_800_to_2500_nm": 25}, "structure": {"cell": {"a": 3.217, "c": 7.85}, "sites": [["Hf", "2d", "1/3", "2/3", 0.3276], ["Ti", "1a", 0, 0, 0], ["C", "1b", 0, 0, 0.5], ["C", "2d", "1/3", "2/3", 0.8436]], "relaxed_in": "r²SCAN", "starting_structure": "a calculated one from the Open Quantum Materials Database"}, "ground_state": {"method": "r²SCAN", "program": "dft", "energy_above_hull_meV_per_atom": 40, "magnetic_order": "none"}, "notes_on_the_results": {"notes": ["The free electrons' plasma energy is 3.73 eV (3.7 across c and 3.8 along c). The mean ε₁ first rises through zero at 1.04 eV, but with an ε₂ of 26 that is too damped to count as a plasmon. The lowest zero that is sharp, or has little loss, is the plasmon at 21.98 eV.", "Up to 8 eV, the mean ε₂ of the transitions between bands has a local peak of 33 at 0.7 eV. It is already over 1 at 0.3 eV, the lowest energy that is looked at, so no onset is given. A clear window, in which it stays under 1 just above the plasmon, is looked for only where the plasmon lies under 5 eV.", "The absorption of a small sphere of it in water has no strong, clear peak between 0.5 and 5 eV, but rises to 45 μm² per μm³ by 5 eV. The sphere's plasmon needs ε₁ near −3.5 and a small ε₂.", "From 6.89 eV to 7.40 eV, ε₁ is negative for one polarisation and positive for another, and that is the widest of several such stretches. But to count as hyperbolic it has to be larger in size than ε₂ in both, and no such range is 0.05 eV wide. Within that stretch it comes nearest at 7.28 eV, where ε is −0.58 + 7.1i across c and 0.67 + 8.1i along c."]}, "run_times": {"this_property": ["r²SCAN single point with independent-particle optics (6 atoms, 882 k-points, 39 empty bands): 7.2 min on 4 vCPUs (AMD EPYC)."]}}